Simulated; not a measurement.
{"material": "amorphous SiO₂/largely crystalline HfO₂ with an oxide layer of 50% Ca and 50% Na", "family": "dipole layers between amorphous silica and largely crystalline hafnia", "design": {"dopant": "Na", "codopant": "Ca", "share": 50}, "added_cations_1e14_per_cm2": {"Ca": 3.63, "Na": 3.63}, "method": "Learned potentials made this structure. NEP89 quenched the two films, and PET-MAD relaxed them, and then, with every mass set to 25 u, melted the middle of the stack at 5000 K, held it at 3200 K for 4.5 ps, cooled it to 1400 K in 9 ps and then to 100 K, and relaxed it. r²SCAN at 500 eV (PAW, Γ point, dipole correction) then relaxed it for up to 12 steps, towards 0.12 eV/Å. Atoms tagged 0 stayed where the potentials put them, and those tagged 2 moved as one body. The undoped stacks' and crystalline oxides' values were calculated beforehand in the DFT code, with the same PAW files. A threshold shift is the vacuum step of a blank, which is the same stack with a layer of HfO₂, less this stack's.", "check_against_measurements": "This method missed its check: for six elements, differences between mean shifts were 0.32 V off, where 0.25 was allowed and predicting no change gives 0.44. That supports a large change's direction, and not its size. The other quantities are unchecked. No measured shift was compared for Ca. No measured shift was compared for Na.", "limits": "There is no silicon channel, gate metal or fixed charge, and the layer was put at the interface by hand. The potentials have no explicit long-range electrostatics. PET-MAD's energies favour large dipoles more than r²SCAN's do, so it probably exaggerates differences between layers. The slab's free faces can set its gap. The melt's height is fixed by an assumed volume for each oxide, which the added thickness mostly repeats.", "note": "This is one small glass. Its step scatters from glass to glass by 0.6 to 1.2 V, depending on the layer, so only the mean of many is a prediction. A state's shares are as the DFT code divides it among the atoms, and another division would give other shares.", "zero_of_the_shifts": "The blank only adds HfO₂ to HfO₂, which should shift nothing, yet its vacuum step lies 0.26 ± 0.05 V from that of the stack with no layer, for an unknown cause. So the zero of these shifts is unsure by about that much, and those from the blank were mostly more negative than the measured ones.", "threshold_shift_of_all_cells_V": {"mean": -1.185, "standard_error": 0.087, "cells": 128, "mean_from_the_stack_with_no_layer": -0.92}, "r2SCAN": {"vacuum_step_hafnia_less_silica_eV": -0.151, "slab_gap_eV": 3.719, "highest_filled_state_shares": {"O": 0.95, "Si": 0.0, "Hf": 0.04, "Ca": 0.0, "Na": 0.0}, "lowest_empty_state_shares": {"O": 0.53, "Si": 0.1, "Hf": 0.04, "Ca": 0.16, "Na": 0.18}, "threshold_shift_V": -1.408, "largest_force_left_eV_per_angstrom": 0.707, "dopants": {"Ca": {"effective_coordination_number": 4.63, "oxygen_bond_angstrom": 2.3, "share_of_its_oxygens_on_Si": 0.5, "share_of_its_oxygens_on_Hf": 0.61}, "Na": {"effective_coordination_number": 4.25, "oxygen_bond_angstrom": 2.467, "share_of_its_oxygens_on_Si": 0.38, "share_of_its_oxygens_on_Hf": 0.62}}, "Si_O_Si_bridges": 45, "oxygens_on_one_Si": 7, "O_O_bonds": 0}, "structure_from_the_learned_potentials": {"cell_angstrom": [10.5, 10.5, 28.0], "elements": "O O Si O O O O Si Si O O Si O O O Si O O Si Si Si O O Si O O O Si O O Si Si O O O O O Si Si O O O Si Si O O Si O O Si O O O O O O O O O Si O Si Si O O O O Si Si O O Si O Hf O Hf O Hf Hf O O Hf Hf O O O O Hf O O O O O O O Hf O Hf O Hf O Hf O O Hf O O Hf O O O Hf O Hf O O O O O Hf O O O Hf O O O O Hf Hf O Hf Hf Hf O O O Hf O O O O O Hf O Ca O Na O Ca Ca O O O Na Ca Na Na", "tags": "01110100010100111001001000001100110001001010111011101010000110101111011111221112112122221122211211111212211122222222111112111212122112122221122211111111111111", "positions_angstrom": [[2.293, 9.936, 7.123], [7.792, 0.609, 9.976], [4.492, 7.739, 11.315], [2.79, 5.523, 10.477], [10.026, 10.475, 7.328], [4.141, 10.447, 13.855], [7.614, 9.796, 6.019], [3.198, 8.731, 6.528], [0.568, 2.601, 8.596], [4.389, 1.779, 12.512], [9.346, 1.275, 5.231], [4.374, 0.107, 12.121], [1.461, 1.271, 8.604], [9.196, 4.045, 5.363], [5.696, 3.931, 11.7], [6.892, 6.528, 9.575], [2.994, 8.455, 15.219], [6.15, 9.936, 8.175], [1.002, 10.329, 8.022], [7.283, 4.269, 11.615], [3.392, 6.002, 7.405], [3.493, 7.612, 7.681], [7.649, 5.04, 13.003], [0.441, 7.893, 5.728], [5.853, 1.203, 6.213], [0.282, 7.858, 7.37], [1.754, 5.787, 7.471], [6.083, 5.442, 6.67], [7.859, 7.761, 9.514], [5.217, 0.426, 10.626], [0.398, 6.431, 8.18], [9.341, 2.633, 6.152], [7.533, 5.181, 10.299], [3.621, 3.007, 10.322], [2.081, 8.043, 5.456], [0.166, 2.857, 7.054], [4.703, 9.292, 6.047], [2.917, 4.215, 9.544], [6.062, 10.117, 6.558], [10.09, 9.16, 5.147], [3.752, 6.798, 12.478], [6.029, 2.026, 8.674], [2.745, 5.596, 12.069], [9.2, 10.286, 5.923], [1.046, 9.479, 9.44], [1.409, 3.82, 9.181], [2.126, 9.192, 10.656], [9.614, 5.577, 7.584], [9.332, 7.373, 12.004], [4.295, 3.183, 11.78], [9.781, 2.376, 9.566], [6.267, 6.156, 8.113], [1.115, 8.402, 11.66], [4.55, 5.86, 6.204], [2.77, 10.401, 11.537], [10.116, 6.56, 5.216], [7.469, 5.895, 5.897], [5.995, 3.833, 6.674], [8.076, 2.392, 7.132], [6.232, 0.575, 9.397], [5.079, 9.021, 12.083], [9.087, 5.544, 6.008], [8.886, 1.662, 10.732], [3.85, 4.76, 8.374], [3.355, 8.238, 10.254], [1.158, 5.908, 12.424], [5.638, 6.865, 10.633], [0.267, 6.982, 11.471], [6.465, 2.39, 7.156], [8.089, 2.848, 11.519], [0.334, 6.64, 9.818], [4.361, 9.307, 15.026], [6.348, 9.816, 19.048], [8.066, 0.596, 18.671], [4.631, 0.429, 20.844], [8.123, 1.691, 22.422], [2.884, 3.938, 15.491], [1.082, 5.977, 18.715], [2.896, 3.371, 17.409], [6.369, 2.842, 22.851], [4.72, 4.626, 17.342], [8.001, 4.712, 15.059], [9.869, 4.277, 21.32], [9.846, 4.489, 19.192], [4.63, 5.679, 20.838], [9.876, 0.4, 22.797], [1.119, 0.434, 20.839], [4.625, 6.938, 22.42], [1.132, 2.169, 17.16], [9.703, 3.706, 15.292], [9.878, 8.092, 22.849], [8.126, 8.407, 21.036], [4.628, 8.406, 21.031], [9.872, 1.736, 18.935], [6.428, 4.459, 19.229], [4.624, 1.691, 22.422], [2.943, 1.803, 18.93], [4.616, 6.051, 18.726], [8.391, 9.734, 17.023], [6.305, 3.25, 17.487], [4.462, 9.945, 16.644], [1.12, 1.692, 22.421], [1.113, 9.906, 17.192], [1.12, 3.158, 21.03], [1.122, 6.942, 22.416], [2.767, 7.096, 18.955], [0.983, 4.662, 17.242], [9.886, 3.228, 17.502], [6.379, 0.401, 22.794], [4.622, 3.153, 21.028], [2.872, 5.649, 22.782], [9.876, 9.529, 21.323], [8.118, 5.684, 20.839], [2.871, 4.272, 21.317], [8.12, 3.158, 21.032], [1.114, 5.682, 20.836], [3.263, 4.174, 12.651], [2.805, 4.584, 19.128], [5.754, 8.52, 14.774], [10.033, 8.706, 17.538], [6.347, 1.778, 18.909], [2.873, 8.089, 22.848], [2.985, 9.766, 19.041], [4.639, 0.612, 18.588], [9.665, 7.053, 18.658], [6.373, 5.649, 22.796], [8.076, 4.62, 17.195], [6.373, 8.091, 22.853], [2.814, 8.464, 17.339], [6.378, 9.524, 21.325], [8.131, 0.434, 20.841], [1.208, 0.781, 18.708], [8.045, 5.809, 18.821], [6.371, 4.276, 21.322], [4.61, 2.099, 17.082], [9.87, 2.843, 22.849], [2.873, 0.4, 22.79], [8.124, 6.939, 22.424], [2.872, 2.841, 22.848], [1.076, 7.338, 17.024], [9.901, 9.735, 19.21], [1.125, 8.409, 21.026], [9.869, 5.65, 22.792], [2.876, 9.525, 21.323], [6.509, 3.442, 15.356], [7.355, 7.437, 13.354], [6.498, 6.981, 18.686], [4.381, 2.287, 14.8], [9.699, 0.644, 11.66], [1.076, 4.991, 15.073], [6.429, 8.435, 16.978], [4.446, 7.286, 17.141], [7.955, 6.661, 15.306], [8.128, 2.046, 17.166], [4.38, 5.825, 15.393], [9.173, 9.186, 10.344], [1.001, 0.078, 13.078], [8.018, 1.455, 15.082]]}, "structure_after_r2SCAN": {"cell_angstrom": [10.5, 10.5, 28.0], "elements": "O O Si O O O O Si Si O O Si O O O Si O O Si Si Si O O Si O O O Si O O Si Si O O O O O Si Si O O O Si Si O O Si O O Si O O O O O O O O O Si O Si Si O O O O Si Si O O Si O Hf O Hf O Hf Hf O O Hf Hf O O O O Hf O O O O O O O Hf O Hf O Hf O Hf O O Hf O O Hf O O O Hf O Hf O O O O O Hf O O O Hf O O O O Hf Hf O Hf Hf Hf O O O Hf O O O O O Hf O Ca O Na O Ca Ca O O O Na Ca Na Na", "tags": "01110100010100111001001000001100110001001010111011101010000110101111011111221112112122221122211211111212211122222222111112111212122112122221122211111111111111", "positions_angstrom": [[2.293, 9.936, 7.123], [7.818, 0.57, 9.934], [4.475, 7.651, 11.163], [2.759, 5.48, 10.428], [10.026, 10.475, 7.328], [4.143, 10.113, 13.66], [7.614, 9.796, 6.019], [3.198, 8.731, 6.528], [0.568, 2.601, 8.596], [4.212, 1.648, 12.433], [9.346, 1.275, 5.231], [4.335, -0.029, 11.978], [1.461, 1.271, 8.604], [9.196, 4.045, 5.363], [5.663, 3.76, 11.591], [6.904, 6.486, 9.566], [2.979, 7.901, 14.719], [6.15, 9.936, 8.175], [1.002, 10.329, 8.022], [7.229, 4.188, 11.505], [3.392, 6.002, 7.405], [3.493, 7.612, 7.681], [7.565, 4.966, 12.883], [0.441, 7.893, 5.728], [5.853, 1.203, 6.213], [0.282, 7.858, 7.37], [1.754, 5.787, 7.471], [6.083, 5.442, 6.67], [7.864, 7.722, 9.516], [5.224, 0.485, 10.578], [0.398, 6.431, 8.18], [9.341, 2.633, 6.152], [7.515, 5.091, 10.202], [3.53, 2.944, 10.276], [2.081, 8.043, 5.456], [0.166, 2.857, 7.054], [4.703, 9.292, 6.047], [2.894, 4.187, 9.504], [6.062, 10.117, 6.558], [10.09, 9.16, 5.147], [3.77, 6.755, 12.355], [6.029, 2.026, 8.674], [2.758, 5.572, 12.011], [9.2, 10.286, 5.923], [0.988, 9.467, 9.424], [1.385, 3.843, 9.128], [2.064, 9.108, 10.626], [9.614, 5.577, 7.584], [9.341, 7.234, 11.99], [4.239, 3.071, 11.72], [9.809, 2.334, 9.583], [6.267, 6.156, 8.113], [1.081, 8.296, 11.618], [4.55, 5.86, 6.204], [2.724, 10.342, 11.428], [10.116, 6.56, 5.216], [7.469, 5.895, 5.897], [5.995, 3.833, 6.674], [8.076, 2.392, 7.132], [6.26, 0.572, 9.378], [5.095, 8.971, 11.783], [9.087, 5.544, 6.008], [8.893, 1.611, 10.725], [3.85, 4.76, 8.374], [3.268, 8.144, 10.166], [1.158, 5.784, 12.37], [5.586, 6.727, 10.51], [0.275, 6.878, 11.452], [6.465, 2.39, 7.156], [8.066, 2.792, 11.469], [0.319, 6.582, 9.797], [4.335, 8.77, 14.632], [6.309, 8.914, 18.531], [8.06, -0.338, 18.082], [4.578, -0.518, 20.274], [8.07, 0.743, 21.853], [2.705, 2.842, 14.922], [1.06, 5.039, 18.19], [2.823, 2.406, 16.885], [6.316, 1.894, 22.282], [4.639, 3.718, 16.75], [8.104, 4.23, 14.771], [9.816, 3.329, 20.75], [9.806, 3.578, 18.664], [4.578, 4.731, 20.268], [9.823, -0.547, 22.227], [1.067, -0.513, 20.269], [4.572, 5.991, 21.85], [1.025, 1.168, 16.584], [9.702, 3.157, 14.632], [9.826, 7.144, 22.28], [8.073, 7.459, 20.466], [4.575, 7.458, 20.461], [9.806, 0.821, 18.42], [6.38, 3.572, 18.649], [4.571, 0.744, 21.853], [2.835, 0.858, 18.338], [4.552, 5.124, 18.147], [8.314, 8.847, 16.448], [6.328, 2.392, 16.962], [4.436, 9.163, 16.281], [1.068, 0.744, 21.852], [0.991, 8.876, 16.623], [1.067, 2.211, 20.46], [1.069, 5.994, 21.846], [2.722, 6.18, 18.379], [0.969, 3.683, 16.748], [9.854, 2.29, 17.034], [6.327, -0.547, 22.224], [4.57, 2.205, 20.458], [2.82, 4.702, 22.212], [9.823, 8.581, 20.753], [8.066, 4.737, 20.269], [2.819, 3.324, 20.748], [8.068, 2.21, 20.462], [1.062, 4.734, 20.266], [3.297, 4.155, 12.605], [2.782, 3.656, 18.58], [5.748, 8.037, 14.329], [9.883, 7.653, 16.842], [6.39, 0.882, 18.344], [2.82, 7.141, 22.278], [2.89, 8.842, 18.489], [4.612, -0.237, 18.103], [9.702, 6.136, 18.155], [6.321, 4.702, 22.226], [8.124, 3.734, 16.758], [6.32, 7.143, 22.283], [2.744, 7.579, 16.789], [6.326, 8.577, 20.756], [8.078, -0.514, 20.271], [1.109, -0.241, 18.125], [8.031, 4.99, 18.315], [6.319, 3.328, 20.752], [4.633, 1.244, 16.617], [9.818, 1.895, 22.28], [2.82, -0.548, 22.22], [8.072, 5.991, 21.854], [2.819, 1.893, 22.278], [1.082, 6.314, 16.377], [9.804, 8.794, 18.595], [1.072, 7.461, 20.456], [9.817, 4.703, 22.222], [2.823, 8.577, 20.753], [6.587, 2.938, 14.847], [7.6, 7.203, 13.458], [6.428, 6.063, 18.123], [4.683, 1.687, 14.507], [9.634, 0.617, 11.726], [1.133, 4.359, 14.708], [6.313, 7.644, 16.584], [4.382, 6.382, 16.522], [8.424, 6.183, 15.348], [8.136, 1.165, 16.501], [4.505, 4.825, 14.799], [9.167, 9.111, 10.468], [1.664, 0.933, 13.548], [8.383, 1.126, 14.173]]}, "run_times": ["melt and quench of 2 cells with the learned potential PET-MAD, 64 runs (158 atoms): 2,185 to 5,118 s each on 4 vCPUs (AMD EPYC, Intel Xeon).", "r²SCAN relaxation, 128 runs (158 atoms): 114 to 1,376 s each on 16 vCPUs (AMD EPYC, Intel Xeon).", "HSE06 single point, 4 runs (158 atoms): 381 to 628 s each on 16 vCPUs (AMD EPYC)."]}